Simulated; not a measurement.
{"step": "a step that breaks Si176–C181 and O283–H285 and forms C181–H285, which the search gave in place of C• + H₂O → C–OH + H", "site": "a dangling bond on C, backed by three Si (a C adatom over a second-layer C)", "place": "0.5 Å into the amorphous SiO₂ from interface 1, the Si face, (0001), of 4H-SiC under SiO₂", "stack": "SiO₂ on the polar faces of 4H-SiC", "model": "The clean cell has 282 atoms and is 11.1 × 11.1 Å in the plane. It repeats 15 Å of 4H-SiC and 11 Å of amorphous SiO₂, with no vacuum. In the plane the 4H-SiC has r²SCAN's lattice constant (a = 3.078 Å). The film is one small, fully bonded network of about 2.2 g/cm³, which stands in for the glass. Interface 1 has 11 Si–O bonds to the film, with one C adatom on three Si. Interface 2 has eight C–Si and three C–O bonds to the film. The cell is one of 48 networks that were annealed by switching bonds under a model of springs, with eight H atoms on chosen sorts of site. The learned potential PET-MAD relaxed the lowest, and r²SCAN chose among eight for a low energy, a clean gap, a small field in the channel and a usual density. The cell was aged until 47 anneals and pushes with PET-MAD proposed nothing that r²SCAN put 0.01 eV lower. r²SCAN then relaxed its atoms and its period. A real interface has many local structures, and this is only one.", "method": "Plane-wave PAW DFT in our DFT code, with waves that fade out about a cutoff of 510 eV and end at 561, the one k-point (¼, ¼, ¼) and 0.01 eV of Gaussian smearing. A model of springs sketched routes for this step, with its possible partners and the sides from which they meet. PET-MAD and another learned potential followed those, and proposed 8 routes. The meta-GGA r²SCAN took a single point at each one's top, and relaxed the ends of each, with all atoms free in a fixed lattice. It ran a climbing-image nudged elastic band of five inner images on 1 of them. The screened hybrid HSE06 then relaxed that route's ends and band again. The values in the double range-separated hybrid HISS and the long-range corrected hybrid LC-ωPBE are single points on HSE06's structures. The values in r²SCAN+rVV10 and the GGA RPBE are single points on r²SCAN's structures. The periodic images of each stage's fitted dipole are removed by this study's own model of layered dielectrics. Every functional's start, top and end were solved with a search for lower electronic states. This is one step at one site of one model, and another mechanism can be lower. The energies have no vibrations, tunnelling or temperature.", "known_errors": "Against 10 measured activation energies of H₂'s reaction with dangling bonds and of the H's loss, with zero-point terms, HSE06 was 0.35 eV off on average (16% of their size). That missed our marks, but beat predicting no change between like cases. The others' mean misses were: HISS 0.36 eV (17%), r²SCAN 0.39 eV (18%). At the Si and Ge of a channel, its barriers counted from H₂ in the gas were on average 0.33 eV too low (21%), and its energies to free an H atom 0.48 eV too high (18%). Some of the measured barriers count from H₂ dissolved in the oxide, which could move that first error by 0.1 eV (6%) either way. Those are all in Si, SiGe, SiC or SiO₂, and no other material's, passivant's or step's energy was checked. In 162 cases drawn at random, a wider search from another seed found a top over 0.1 eV lower in r²SCAN for 11, by up to 1.05 eV (65% of its barrier). In 124 cases, VASP's r²SCAN barrier on the same structures differed by 0.01 eV on average (0.9%). A site alone was relaxed once from the clean stack's structure, with no search for lower forms. ", "notes": ["The path was begun for the named step, so a more direct one between these ends can be much lower.", "In HSE06 and r²SCAN the step between the relaxed ends differs from its name, as Si176–C181 also breaks and C181–O283 is parted at both ends.", "In HSE06 and r²SCAN the H that is given off ends bonded to C181, and not as a free atom.", "In HSE06 and r²SCAN the start lies under 0.03 eV below the top, and so is hardly a minimum."], "conventions": "The reaction energy is the end's less the start's. Each is this route's own local minimum, with the reactants or the products side by side, and their lowest form can lie well under it. Atoms keep their numbers in the clean stack, but for added ones and the site's own H, which follow those, and z runs across the layers. Each near atom is given in one periodic image, so a bond may cross the cell's edge. An IAO charge is an atom's charge in our DFT code's intrinsic atomic orbitals.", "bonds_in_HSE06": {"broken": ["Si176–C181", "O283–H285"], "formed": ["C181–H285"]}, "barrier_eV": {"HSE06": 0.01, "HISS": 0.01, "LC-ωPBE": 0.02, "r²SCAN": 0.0, "r²SCAN+rVV10": 0.0, "RPBE": 0.0}, "reverse_barrier_eV": {"HSE06": 3.22, "HISS": 3.51, "LC-ωPBE": 3.49, "r²SCAN": 3.3, "r²SCAN+rVV10": 3.27, "RPBE": 2.98}, "reaction_energy_eV": {"HSE06": -3.21, "HISS": -3.49, "LC-ωPBE": -3.47, "r²SCAN": -3.3, "r²SCAN+rVV10": -3.27, "RPBE": -2.98}, "eV over the neutral dangling bond alone and H₂O in the gas": {"start": {"HSE06": 0.15, "HISS": 0.1, "LC-ωPBE": 0.1, "r²SCAN": -0.05, "r²SCAN+rVV10": -0.29, "RPBE": 0.7}, "top": {"HSE06": 0.16, "HISS": 0.11, "LC-ωPBE": 0.12, "r²SCAN": -0.05, "r²SCAN+rVV10": -0.29, "RPBE": 0.7}, "end": {"HSE06": -3.06, "HISS": -3.39, "LC-ωPBE": -3.37, "r²SCAN": -3.35, "r²SCAN+rVV10": -3.56, "RPBE": -2.28}}, "agreement_of_the_functionals": {"spread_of_the_barrier": "0.02 eV, where HSE06's barrier is 0.01 eV", "all_give_the_reaction_energy_one_sign": true}, "paths": {"HSE06": {"distance_along_it_angstrom": [0.0, 0.23, 0.97, 1.65, 2.35, 3.11, 3.89], "uncorrected_energy_eV": [0.0, 0.01, -0.55, -2.46, -2.97, -3.14, -3.21], "lengths_angstrom": {"Si176–C181": [2.12, 2.26, 2.79, 2.95, 3.12, 3.17, 3.18], "C181–O283": [2.56, 2.56, 2.59, 2.73, 2.84, 2.78, 2.82], "C181–H285": [2.08, 1.97, 1.62, 1.11, 1.08, 1.08, 1.08], "O283–H285": [0.97, 0.98, 1.14, 1.78, 2.23, 2.72, 2.97]}}, "r²SCAN": {"distance_along_it_angstrom": [0.0, 0.11, 0.87, 1.58, 2.44, 3.18, 3.88], "uncorrected_energy_eV": [0.0, 0.0, -0.49, -2.45, -3.1, -3.24, -3.3], "lengths_angstrom": {"Si176–C181": [2.16, 2.22, 2.81, 2.94, 3.15, 3.19, 3.19], "C181–O283": [2.57, 2.58, 2.63, 2.71, 2.83, 2.78, 2.82], "C181–H285": [2.09, 2.04, 1.73, 1.12, 1.08, 1.08, 1.08], "O283–H285": [0.98, 0.98, 1.09, 1.76, 2.3, 2.76, 2.97]}}}, "hydrogen's_vibrations_in_r²SCAN": {"moving_atoms_with_all_others_held": ["H285"], "harmonic_modes_per_cm": {"start": [682, 998, 3392], "top": [703, 965, 3310], "end": [398, 919, 3078]}, "note": "The top's unstable mode needs atoms that are held here, so it isn't among these, and the top's zero-point term keeps a mode too many.", "zero_point_energy_to_add_eV": {"barrier": {"H": -0.006, "D": -0.004}, "reverse_barrier": {"H": 0.036, "D": 0.026}, "reaction_energy": {"H": -0.042, "D": -0.03}}}, "rates": {"about": "Estimates as (kT/h) exp(−barrier/kT), with any zero-point term above, and with no entropy or tunnelling. They are for atoms that already lie as at that end, so the supply of a reactant isn't in them. A barrier under 0.15 eV has none, nor has a path with no top between its ends, or an end that is held or that lies over a dip. The isotope ratio is from the harmonic partition functions of the modes above. An error of 0.1 eV is a factor of 18 at 125 °C, and of 6 at 400 °C.", "reverse at 125 °C": {"log10_per_second": {"HSE06": -28.3, "HISS": -32.0, "LC-ωPBE": -31.7, "r²SCAN": -29.3, "r²SCAN+rVV10": -28.9, "RPBE": -25.3}, "spread_in_decades": 6.7, "rate_over_that_with_D_for_every_moving_H": 0.8}, "reverse at 400 °C": {"log10_per_second": {"HSE06": -11.2, "HISS": -13.4, "LC-ωPBE": -13.3, "r²SCAN": -11.8, "r²SCAN+rVV10": -11.6, "RPBE": -9.4}, "spread_in_decades": 4.0, "rate_over_that_with_D_for_every_moving_H": 0.9}}, "electrons_in_HSE06": {"gap of 4H-SiC, eV": 3.13, "start": {"iao_charges": {"O283": -0.66, "H284": 0.39, "H285": 0.43, "C181": -0.83}, "hirshfeld_spins": {"C181": 0.63, "C160": 0.12}, "localised orbitals over the valence edge of 4H-SiC": [{"eV": -0.15, "spin": "down", "filling": 1.0, "largest_shares": {"C181": 0.25, "C160": 0.2, "Si176": 0.07, "C133": 0.05}}, {"eV": 1.05, "spin": "up", "filling": 1.0, "largest_shares": {"C181": 0.48, "C160": 0.2}}, {"eV": 3.8, "spin": "down", "filling": 0.0, "largest_shares": {"C181": 0.26, "C160": 0.06}}]}, "top": {"iao_charges": {"O283": -0.65, "H284": 0.39, "H285": 0.42, "C181": -0.85}, "hirshfeld_spins": {"C181": 0.62, "C160": 0.12}, "localised orbitals over the valence edge of 4H-SiC": [{"eV": -0.01, "spin": "down", "filling": 1.0, "largest_shares": {"C181": 0.36, "C160": 0.15, "Si176": 0.07}}, {"eV": 1.06, "spin": "up", "filling": 1.0, "largest_shares": {"C181": 0.49, "C160": 0.19}}, {"eV": 3.78, "spin": "down", "filling": 0.0, "largest_shares": {"C181": 0.24, "C160": 0.06}}]}, "end": {"iao_charges": {"O283": -0.79, "H284": 0.41, "H285": 0.19, "C181": -0.66}, "hirshfeld_spins": {"C181": 0.65}, "localised orbitals over the valence edge of 4H-SiC": [{"eV": -0.09, "spin": "up", "filling": 1.0, "largest_shares": {"C181": 0.47}}, {"eV": 2.88, "spin": "down", "filling": 0.0, "largest_shares": {"C181": 0.41, "Si175": 0.07, "Si178": 0.07}}]}}, "ends_in_HSE06": {"start": [{"atom": "O283", "bonds_angstrom": {"H285": 0.975, "H284": 0.996, "Si176": 1.902}, "bond_angles_degrees": [103.5, 113.5, 120.5]}, {"atom": "H284", "bonds_angstrom": {"O283": 0.996}}, {"atom": "H285", "bonds_angstrom": {"O283": 0.975}}, {"atom": "C181", "bonds_angstrom": {"Si178": 1.923, "Si175": 1.925, "Si176": 2.119}, "bond_angles_degrees": [84.6, 85.4, 88.2]}], "end": [{"atom": "O283", "bonds_angstrom": {"H284": 0.959, "Si176": 1.65}, "bond_angles_degrees": [122.3]}, {"atom": "H284", "bonds_angstrom": {"O283": 0.959}}, {"atom": "H285", "bonds_angstrom": {"C181": 1.081}}, {"atom": "C181", "bonds_angstrom": {"H285": 1.081, "Si178": 1.911, "Si175": 1.934}, "bond_angles_degrees": [88.4, 134.4, 136.8]}]}, "near_atoms_in_HSE06_angstrom": {"start": {"H285": [-0.06, 0.11, 0.1], "O283": [-0.76, 0.5, -0.45], "H284": [-0.92, 1.47, -0.26], "C181": [0.94, -1.31, -1.04], "Si176": [-0.32, -0.08, -2.21], "O224": [-1.85, -0.25, 1.65], "O247": [0.9, 0.94, 2.58], "Si205": [-2.83, -0.63, 0.42], "O277": [1.59, 2.42, -0.65], "O244": [0.65, -1.74, 2.4], "O230": [-2.44, -1.9, -0.51], "O222": [-0.94, 3.04, -0.54], "Si178": [2.3, -0.79, -2.3], "C163": [-0.04, 1.73, -2.85], "O257": [-3.34, 0.58, -0.56], "C160": [0.77, -1.18, -3.25], "Si194": [0.57, 3.51, -0.01], "Si175": [0.44, -2.71, -2.26], "C158": [-2.12, -0.45, -2.83], "O229": [0.78, 3.41, 1.57], "Si177": [-1.28, 3.0, -2.21], "Si200": [0.62, -3.35, 2.24], "Si173": [-3.42, 0.74, -2.2], "H191": [2.41, -3.66, 0.92], "O190": [2.05, -3.9, 1.78], "C152": [3.74, -1.94, -2.76], "O279": [3.57, -3.89, -0.5], "Si166": [3.38, -3.68, -2.16]}, "top, those over 0.1 Å from the start": {"H285": [0.0, 0.0, 0.0]}, "end, those over 0.1 Å from the start": {"H285": [1.55, -1.8, 0.25], "O283": [-0.59, 0.01, -0.73], "H284": [0.08, 0.4, -0.16], "C181": [1.53, -1.84, -0.83], "Si176": [-0.5, 0.07, -2.37], "O224": [-1.71, -0.22, 1.58], "Si205": [-2.7, -0.58, 0.36], "O257": [-3.25, 0.62, -0.6], "C160": [0.72, -1.14, -3.06], "Si175": [0.5, -2.77, -2.18], "C158": [-2.21, -0.44, -2.91], "H191": [2.41, -3.82, 0.96], "O190": [2.04, -4.01, 1.83]}}, "run_times": ["r²SCAN relaxation in our DFT code (282 atoms): 48 s on 16 vCPUs (AMD EPYC).", "r²SCAN single point with a search for lower states in our DFT code, 5 runs (281 to 284 atoms): 100 to 543 s each on 16 vCPUs (AMD EPYC, Intel Xeon).", "sketches of the reaction's routes from a model of springs: 6 s on 2 vCPUs (AMD EPYC).", "searches for saddles and their ends with a learned potential, and not DFT (284 atoms): 281 s on one shared H100.", "r²SCAN single point in our DFT code, 8 runs (284 atoms): 60 to 163 s each on 16 vCPUs (AMD EPYC, Intel Xeon).", "r²SCAN relaxation of a reaction's end in our DFT code, 17 runs (281 to 284 atoms): 108 to 430 s each on 16 vCPUs (AMD EPYC, Intel Xeon, Intel Xeon Platinum 8488C).", "search of the reaction's routes with the learned potential PET-MAD (284 atoms): 1,336 s on 16 vCPUs (AMD EPYC).", "r²SCAN elastic band in our DFT code (284 atoms): 2,063 s on 16 vCPUs (Intel Xeon).", "HSE06 relaxation in our DFT code (282 atoms): 221 s on 16 vCPUs (AMD EPYC).", "HSE06 single point with a search for lower states in our DFT code, 2 runs (281 to 282 atoms): 29 to 31 s each on one H200.", "HSE06 relaxation of a reaction's end in our DFT code (284 atoms): 763 s on 16 vCPUs (Intel Xeon 6975P-C).", "HSE06 relaxation of a reaction's end in our DFT code (284 atoms): 18 s on one H100.", "HSE06 elastic band in our DFT code (284 atoms): 179 s on one H100.", "HSE06 single point with a search for lower states in our DFT code, 3 runs (284 atoms): 33 to 35 s each on one H100.", "HSE06 relaxation of a reaction's end in our DFT code (281 atoms): 18 s on one H200.", "HISS single point with a search for lower states in our DFT code, 3 runs (284 atoms): 45 to 46 s each on one H100.", "HISS single point with a search for lower states in our DFT code, 2 runs (281 to 282 atoms): 45 to 53 s each on one H200.", "RPBE single point with a search for lower states in our DFT code, 5 runs (281 to 284 atoms): 92 to 338 s each on 16 vCPUs (AMD EPYC, Intel Xeon).", "r²SCAN+rVV10 single point with a search for lower states in our DFT code, 5 runs (281 to 284 atoms): 80 to 412 s each on 16 vCPUs (AMD EPYC, Intel Xeon, Intel Xeon 6975P-C).", "LC-ωPBE single point with a search for lower states in our DFT code, 3 runs (284 atoms): 65 to 75 s each on one H100.", "LC-ωPBE single point with a search for lower states in our DFT code, 2 runs (281 to 282 atoms): 67 to 68 s each on one H200.", "r²SCAN displacements of hydrogen in our DFT code, 3 runs (284 atoms): 442 to 742 s each on 16 vCPUs (Intel Xeon, Intel Xeon 6975P-C)."]}